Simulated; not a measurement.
{"formula": "Ca2PbMgTe4", "space_group": "P2/m", "property": "refractive index and optical absorption", "method": {"name": "r²SCAN with spin–orbit coupling, by independent particles, with the shift that would give HSE06's gap without the coupling, and without excitons, local fields or phonons", "program": "dft", "known_error": "In our tests it missed 15 measured gaps of compounds of Tl, Pb or Bi by 0.4 eV on average, mostly too low, and eight refractive indices were 4% too high."}, "notes": ["Each transition is smeared by 0.1 eV, which limits how well an onset is placed.", "The onsets share the error of HSE06's gap. In our tests on 150 semiconductors to which it gave 1 to 4 eV, HSE06 missed the measured gap by 0.3 eV on average, and was up to about 1 eV too narrow in ionic ones.", "The remaining notes are on the crystal's structure and ground state.", "With spin–orbit coupling a gap in r²SCAN+rVV10 is usually too narrow, so it needn't be nearer the real one than the gap without."], "caution": "The crystal's structure or ground state is in some doubt; see the notes after the results.", "structure": {"cell": {"a": 7.719, "b": 4.45, "c": 7.726, "beta": 109.33}, "sites": [["Ca", "1a", 0, 0, 0], ["Ca", "1f", 0, 0.5, 0.5], ["Pb", "1e", 0.5, 0.5, 0], ["Mg", "1g", 0.5, 0, 0.5], ["Te", "2m", 0.2515, 0, 0.7379], ["Te", "2n", 0.2605, 0.5, 0.2654]], "relaxed_in": "r²SCAN+rVV10", "starting_structure": "a calculated one from the Alexandria database"}, "values": {"refractive_index_at_long_wavelengths": 2.93, "electronic_permittivity": 8.56, "refractive_index_at_589_nm": 3.52, "refractive_index_at_589_nm_by_polarisation": {"at 3° from a": 3.34, "nearly perpendicular to the ab plane": 3.52, "along b": 3.7}, "birefringence_at_long_wavelengths": 0.069, "birefringence_at_589_nm": 0.356, "abbe_number": null, "onset_of_direct_absorption_at_1_per_μm_eV": 2.14, "onset_above_band_gap_eV": 0.12, "onset_of_direct_absorption_at_10_per_μm_eV": 2.44, "direct_absorption_at_589_nm_per_μm": 0, "efficiency_of_an_ideal_solar_cell_0.5_μm_thick_by_direct_absorption_percent": 18.2}, "ground_state": {"method": "r²SCAN+rVV10", "program": "dft", "energy_above_hull_meV_per_atom": 52, "magnetic_order": "none"}, "notes_on_the_results": {"notes": ["Every transition is moved up by 0.20 eV, which without the coupling would make the least direct gap 2.64 eV, as in HSE06. The coupling narrows r²SCAN's least direct gap by 0.51 eV, to 1.93 eV, which the shift makes 2.13 eV. It narrows r²SCAN's band gap by 0.13 eV, and the same change turns the 2.14 eV in HSE06 into 2.02 eV.", "Some polarisation reaches 1 per μm at 2.13 eV, and at 2.31 eV all of them do, a spread of 0.18 eV. The first polarisation lies along b and the last at 7° from a, 90° apart.", "Up to 9 eV, the mean ε₂, smoothed by 0.1 eV, has a peak of 16 at 4.4 eV.", "The mean index rises by 0.5068 from 656 to 486 nm, for an Abbe number of 5.0, which doesn't count, since the crystal absorbs at or near those wavelengths.", "Sunlight (AM1.5G) offers 14.2 mA/cm² above the band gap of 2.02 eV, of which a film 500 nm thick on a mirror, with no reflection at its front, absorbs 11.5 by direct transitions. With only the radiative loss of a perfect absorber with that gap, a film's efficiency would be 18.2%.", "Without the coupling, by the same functional and shift, absorption would reach 1 per μm at 2.77 eV, which is 0.63 eV above its band gap of 2.14 eV; the spread between polarisations would be 0.20 eV; the index at 589 nm would be 3.21; a film's efficiency would be 6.1%.", "The remaining notes are on the crystal's structure and ground state.", "Spin–orbit coupling narrows the gap in r²SCAN+rVV10 little, if at all. In our tests on such compounds of Pb, Bi or Po, that gap was typically 20 to 30% narrower than HSE06's, which may itself be too wide."]}, "run_times": {"this_property": ["r²SCAN single point, 2 runs (8 atoms): 8 s (36 k-points) and 18 s (144 k-points) on 4 vCPUs (Intel Xeon).", "r²SCAN single point with band energies, 2 runs (8 atoms, 36 k-points): 12 s (bands at 19 k-points) and 19 s (bands at 95 k-points) on 4 vCPUs (Intel Xeon).", "HSE06 single point with band energies (8 atoms, 45 k-points, bands at 6 k-points): 25 s on 16 vCPUs (Intel Xeon).", "r²SCAN+SOC single point with band energies (8 atoms, 36 k-points, with a search for the band edges over many further k-points): 13 s on 16 vCPUs (Intel Xeon).", "r²SCAN+SOC single point with independent-particle optics (8 atoms, 54 k-points, 1,458-point k-mesh for the optics, 216 bands): 11 min on 16 vCPUs (Intel Xeon).", "r²SCAN single point with independent-particle optics (8 atoms, 54 k-points, 1,458-point k-mesh for the optics, 108 bands): 59 s on 16 vCPUs (Intel Xeon).", "r²SCAN single point with independent-particle optics (8 atoms, 80 k-points, 108 bands, k·p interpolation between the k-points): 1.7 min on 4 vCPUs (Intel Xeon).", "Together these used 3.5 vCPU-hours."]}}